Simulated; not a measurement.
{"formula": "InTe", "space_group": "R3m", "property": "electric field gradients and quadrupole couplings", "method": {"name": "r²SCAN+rVV10", "program": "dft", "known_error": "In our tests on 74 crystals, 83 quadrupole couplings of various elements lay typically 10% from the measured ones, and within 25% four times in five, though small ones can be far off."}, "notes": ["The gradients are for atoms at rest. Vzz is the tensor's principal value of largest size. A coupling is the size of eQVzz/h, for the isotope's tabulated quadrupole moment Q (Stone, IAEA, INDC(NDS)-0833, 2021). A site's number counts its element's sites in the structure's order.", "Spin–orbit coupling is left out, which can move the gradients at and beside In and Te. In our tests it moved some heavy elements' by next to nothing, and Bi's in Bi₂Se₃ by over half.", "The remaining notes are on the crystal's structure and ground state.", "Without spin–orbit coupling, a narrow gap in r²SCAN+rVV10 of a compound of Sb, Te, Hg or Tl can be too wide as well as too narrow."], "values": {"sites": {"In1": {"Vzz_1e21_V_per_m2": -11.7, "asymmetry": 0.0, "Vzz_axis": "along c (towards a neighbouring In)", "isotope": "115In", "quadrupole_coupling_size_MHz": 217, "highest_NQR_line_MHz": 36.2}, "In2": {"Vzz_1e21_V_per_m2": -11.8, "asymmetry": 0.0, "Vzz_axis": "along c (towards a neighbouring In)", "isotope": "115In", "quadrupole_coupling_size_MHz": 220, "highest_NQR_line_MHz": 36.6}, "Te1": {"Vzz_1e21_V_per_m2": -11.9, "asymmetry": 0.0}, "Te2": {"Vzz_1e21_V_per_m2": -11.2, "asymmetry": 0.0}}}, "structure": {"cell": {"a": 4.312, "c": 26.659}, "sites": [["In", "3a", 0, 0, 0], ["In", "3a", 0, 0, 0.1042], ["Te", "3a", 0, 0, 0.2816], ["Te", "3a", 0, 0, 0.4894]], "relaxed_in": "r²SCAN+rVV10", "starting_structure": "a calculated one from the Open Quantum Materials Database"}, "ground_state": {"method": "r²SCAN+rVV10", "program": "dft", "energy_above_hull_meV_per_atom": 0, "magnetic_order": "none"}, "notes_on_the_results": {"notes": ["By Löwdin's projections, In1's p orbital along the axis of Vzz holds 0.73 electrons, and the two across it 0.53 each on average; In2's p orbital along the axis of Vzz holds 0.73 electrons, and the two across it 0.53 each on average. These counts move charge from anions to cations, so they compare only between sites with like neighbours, and to about 0.03 electron. In our tests an imbalance of under 0.2 electron followed the gradient poorly."]}, "run_times": {"this_property": ["r²SCAN+rVV10 single point with electric field gradients (4 atoms, 338 k-points): 11 s on 4 vCPUs (AMD EPYC).", "r²SCAN+rVV10 single point (4 atoms, 338 k-points): 12 s on 4 vCPUs (AMD EPYC).", "Together these used 92 vCPU-seconds."]}}